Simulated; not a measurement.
{"formula": "Ba3SbBO3", "space_group": "P6_3/mmc", "property": "Seebeck coefficient against doping and temperature", "of": {"carriers": "electrons"}, "method": {"name": "Boltzmann equation at a constant relaxation time, on HSE06's bands with spin–orbit coupling, as our own script fitted them to its levels and r²SCAN's", "program": "The DFT code and BoltzTraP2 26.3.1", "known_error": "In our only tests with gaps over 1 eV in r²SCAN, on three oxides and TiCoSb, whose gaps reach 2.2 eV, it fell short of all 14 measured coefficients, typically by a third. Our checks add no k-points between the lines that a note describes, so a value can occasionally be off by several times what they show, above all where many bands cross near an edge, as in a supercell."}, "notes": ["Each mass is that of one parabolic band with as many electrons and the same conductivity or Seebeck coefficient.", "The values without an axis are for grains of all orientations side by side.", "While one sign of carrier conducts, the coefficient depends on how the relaxation time changes with energy, and not on its length. The second set of values has scattering in proportion to the density of states, which in doped crystals missed measurements by more, nearly always falling short, and sometimes had the wrong sign.", "Doping only moves the Fermi level in the static crystal's bands, which is crude at 10²¹ per cm³. Phonon drag and polarons are left out, and whether the crystal can be so doped or so heated isn't calculated.", "The remaining notes are on the crystal's structure and ground state.", "The gap in r²SCAN+rVV10 is typically 20 to 30% too narrow, by our tests."], "caution": "Some of these results are doubtful; see the notes after them.", "values": {"net_doping_per_cm3": [1e+18, 1e+19, 1e+20, 1e+21], "seebeck_coefficient_microvolt_per_K": {"300 K": [-632, -435, -248, -103], "600 K": [-740, -542, -346, -163], "900 K": [-783, -585, -387, -193]}, "seebeck_coefficient_with_scattering_by_density_of_states_microvolt_per_K": {"300 K": [-537, -340, -160, null], "600 K": [-660, -462, -269, -112], "900 K": [-737, -539, -344, -172]}, "seebeck_coefficient_by_axis_microvolt_per_K": {"a": {"300 K": [-660, -463, -276, -122], "600 K": [-769, -570, -374, -186], "900 K": [-805, -607, -409, -212]}, "c": {"300 K": [-614, null, null, null], "600 K": [-713, -514, -318, null], "900 K": [-756, -557, -359, null]}}, "conductivity_over_relaxation_time_1e18_per_ohm_m_s": {"300 K": [0.024, 0.24, 2.3, 20], "600 K": [0.019, 0.19, 1.9, 17], "900 K": [0.016, 0.16, 1.6, 15]}, "conductivity_over_relaxation_time_by_axis_1e18_per_ohm_m_s": {"a": {"300 K": [0.014, 0.14, 1.4, 15], "600 K": [0.014, 0.14, 1.5, 14], "900 K": [0.014, 0.14, 1.4, 13]}, "c": {"300 K": [0.043, null, null, null], "600 K": [0.03, 0.29, 2.9, null], "900 K": [0.022, 0.22, 2.1, null]}}, "fermi_level_above_the_conduction_band_bottom_eV": {"300 K": [-0.11, -0.05, 0.01, 0.11], "600 K": [-0.3, -0.19, -0.06, 0.08], "900 K": [-0.52, -0.34, -0.16, 0.04]}, "conductivity_mass_in_electron_masses": {"300 K": [1.2, 1.2, 1.2, 1.4], "600 K": [1.4, 1.4, 1.5, 1.6], "900 K": [1.7, 1.7, 1.7, 1.9]}, "seebeck_mass_in_electron_masses": {"300 K": [2.9, 2.9, 3.1, 3.7], "600 K": [3.4, 3.4, 3.4, 3.5], "900 K": [3.1, 3.1, 3.1, 3.0]}, "highest_power_factor_over_relaxation_time_1e10_W_per_m_K2_s": {"300 K": null, "600 K": 46, "900 K": 56}, "doping_at_that_power_factor_per_cm3": {"300 K": null, "600 K": 1e+21, "900 K": 1e+21}, "seebeck_coefficient_at_that_power_factor_microvolt_per_K": {"300 K": null, "600 K": -166, "900 K": -193}, "gap_of_these_bands_eV": 2.29}, "structure": {"cell": {"a": 5.571, "c": 14.535}, "sites": [["Ba", "2b", 0, 0, 0.25], ["Ba", "4f", "1/3", "2/3", 0.6094], ["Sb", "2a", 0, 0, 0], ["B", "2c", "1/3", "2/3", 0.25], ["O", "6h", 0.4774, 0.9548, 0.25]], "relaxed_in": "r²SCAN+rVV10", "starting_structure": "a calculated one, made by putting other elements into a structure from the Materials Project or the Crystallography Open Database and relaxing it with the learned potential PET-OMat"}, "ground_state": {"method": "r²SCAN+rVV10", "program": "dft", "energy_above_hull_meV_per_atom": 0, "magnetic_order": "none"}, "notes_on_the_results": {"notes": ["The bands are r²SCAN's, corrected by a fit to HSE06's own levels at 36 k-points. Near the edges the fit misses a point that is left out of it by about 2 meV, on average.", "The bands have a gap of 2.29 eV, against a gap of 1.88 eV in r²SCAN with spin–orbit coupling.", "The sums count the calculated bands' states within 1.2 eV of the band edges, with BoltzTraP2's limit on the Fermi function's argument (fd._FD_XMAX) set to 60. For the second set, our script finds the mean squared velocity at each energy in bins of 0.005 meV, on up to eight randomly shifted k-meshes.", "BoltzTraP2 interpolated the bands from 364 k-points that symmetry leaves distinct, and misses further points near the edges by about 2 meV. The crystal's lattice planes lie up to 14.5 Å apart, so each k-point near a band edge was put on a line of 12 across the zone, at right angles to those planes. As a check, the sums were repeated with lines of half as many, and with a Fourier series that is smoother from one line to the next, each time with other random shifts. That changes the given tables of Seebeck coefficients and conductivities by 5% or less, with a coefficient's size taken as at least 86 μV/K and at most 500. Any that it changes by over 5%, or doesn't give, is null, as is an axis's coefficient wherever its conductivity is. So is any mass or power factor that rests on one, or itself changes by over 10%, or whose best doping isn't settled.", "The highest power factor is sought among the dopings of 10¹⁷ to 10²¹ per cm³ that give the coefficient the carriers' own sign, and leave the Fermi level within 0.5 eV of the gap. At 900 K it is still rising at one of those limits."]}, "run_times": {"this_property": ["r²SCAN single point, 2 runs (16 atoms): 13 s (32 k-points) and 16 s (147 k-points) on 4 vCPUs (Intel Xeon).", "r²SCAN single point with band energies, 2 runs (16 atoms, 32 k-points): 15 s (bands at 39 k-points) and 22 s (bands at 17 k-points) on 4 vCPUs.", "r²SCAN+SOC single point with band energies, 6 runs (16 atoms, 32 k-points): from 17 s (bands at 6 k-points) to 1.7 min (bands at 72 k-points) on 16 vCPUs (Intel Xeon), summing to 4.0 min.", "Gaussian-process model of a hybrid's correction to the bands, 3 runs: 1 to 2 s each on 4 vCPUs (AMD EPYC), summing to 5 s.", "HSE06+SOC single point with band energies, 3 runs (16 atoms, 18 k-points, light settings): from 58 s to 2.0 min (both of those: bands at 9 k-points) on 32 vCPUs, summing to 4.1 min.", "r²SCAN+SOC single point with band energies, 4 runs (16 atoms, 32 k-points): from 45 s to 2.4 min (both of those: bands at 80 k-points) on 16 vCPUs (Intel Xeon), summing to 6.0 min.", "BoltzTraP2, band interpolation and Boltzmann transport, 3 runs (16 atoms, 12 bands): from 16 s (364 irreducible k-points) to 17 s (322 irreducible k-points) on 4 vCPUs (AMD EPYC), summing to 50 s.", "Together these used 5.0 vCPU-hours."]}}